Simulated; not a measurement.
{"formula": "Sr2CaWO6", "space_group": "P2_1/c", "property": "point defect", "of": {"defect": "Ca on W's site"}, "method": {"name": "r²SCAN supercell at one k-point, searched from several starting structures in PBEsol, corrected for its size, and set against HSE06's band edges", "program": "VASP 6.6.1, with our DFT code for the band edges and the permittivity, and pydefect 0.10.1 for the correction"}, "notes": ["Charges from +4 to −4 were calculated, in a supercell of 80 atoms whose images lie 11.5 Å apart. There, at one mean-value k-point, away from Γ, VASP relaxed 42 defect structures with PBEsol, and then, with r²SCAN, the best at each charge that the defect held. A relaxation stops, often at its first step in the second functional, once it is predicted to gain under 4 meV more in the first or 8 meV in the second, and that gain is counted. One that runs out of steps may have up to 50 meV left. The size correction (after Kumagai and Oba) uses a static permittivity of 19 to 21 by axis.", "The band edges are HSE06's, by our DFT code, 4.6 eV apart. Aligned by the mean electrostatic potential, HSE06's valence-band top lies 0.75 eV below r²SCAN's, and its conduction-band bottom 0.39 eV above r²SCAN's, whose gap is 3.49 eV with the supercell's settings. These values leave out spin–orbit coupling, which narrows the ground state's gap by 0.04 eV. Unless it is said below, a deep level stays put while those edges move, so its depth changes by that edge's shift.", "This Ca has no valence electron left to give once the defect's charge is −4, so at −2 the further holes are on the host's atoms. Only the nearest neighbours are listed, so longer bonds may be left out.", "The remaining notes are on the crystal's structure and ground state.", "In a wide-gap oxide of Ti, V, Nb, Ta, Mo or W, the gap in r²SCAN is typically 0 to 15% below the measured edge of absorption, by our tests."], "caution": "Some of these results are doubtful; see the notes after them.", "structure": {"cell": {"a": 5.759, "b": 5.876, "c": 10.026, "beta": 125.22}, "sites": [["Sr", "4e", 0.2391, 0.0426, 0.7485], ["Ca", "2a", 0, 0, 0], ["W", "2d", 0.5, 0, 0.5], ["O", "4e", 0.1918, 0.1874, 0.4602], ["O", "4e", 0.2691, 0.7325, 0.4524], ["O", "4e", 0.3557, 0.0271, 0.2733]], "relaxed_in": "r²SCAN", "starting_structure": "a measured one from the Crystallography Open Database"}, "values": {"stable_charges": null, "transition_levels": null}, "ground_state": {"method": "r²SCAN", "program": "our DFT code", "energy_above_hull_meV_per_atom": 0, "magnetic_order": "none"}, "notes_on_the_results": {"notes": ["The defect's levels aren't settled, since at a charge of −1 a run didn't finish or didn't settle, and at a charge of +4 the whole cell rearranged. Started from the same rearrangement, the perfect supercell gains nothing that matters in PBEsol, so the rearrangement is the defect's own, and reaches too far for this cell.", "The study goes on without counting those runs of the defect, so none of the numbers below is settled. As the Fermi level rises through the gap, the defect's charge goes from +3 to +1, then −1, then −2, then −3, then −4. (+3/+1) lies 1.02 eV above the valence-band top and 3.61 eV below the conduction-band bottom. It takes more than one electron at once (negative U), and there the charge +2 lies 0.51 eV higher. (+1/−1) lies 1.45 eV above the valence-band top and 3.18 eV below the conduction-band bottom. It takes more than one electron at once, but there the charge 0 lies 0.09 eV higher, so near that a negative U isn't shown. (−1/−2) lies 2.08 eV above the valence-band top and 2.54 eV below the conduction-band bottom. (−2/−3) isn't settled: it comes out 2.46 eV above the valence-band top and 2.17 eV below the conduction-band bottom, but would move towards the trapped hole's level by as much as that one is too deep. The crossing (−2/−4) doesn't depend on that, and lies 2.61 eV above the valence-band top. (−3/−4) lies 2.75 eV above the valence-band top and 1.88 eV below the conduction-band bottom: its hole traps itself on a single O (one with 2 Ca and 3 Sr neighbours). That comes from the closed shell's own orbital, counted from the band edge, which avoids the self-interaction that spreads such a carrier. This level moves with that edge, so HSE06's shift is no part of its depth.", "At a charge of −4, it has 6 O at 2.23 Å, where W had 6 O at 1.93 Å. At a charge of −2, it has 6 O at 2.16 to 2.30 Å, where W had 6 O at 1.93 Å, and one O atom has moved 1.1 Å off its site, and two O have formed a bond of 1.50 Å. At a charge of −1, with one unpaired electron and 84% of the atoms' spin on three O, it has 6 O at 2.15 to 2.27 Å, where W had 6 O at 1.93 Å, and one O atom has moved 1.1 Å off its site, and two O have formed a bond of 1.49 Å. At a charge of +1, with one unpaired electron and 83% of the atoms' spin on three O, it has 5 O at 2.15 to 2.35 Å, where W had 6 O at 1.93 Å (of which 1 O is now 2.79 Å away), and one O atom has moved 2.0 Å off its site, and two O have formed a bond of 1.45 Å. At a charge of +3, with one unpaired electron and 90% of the atoms' spin on six O, it has 5 O at 2.18 to 2.34 Å, where W had 6 O at 1.93 Å (of which 1 O is now 2.91 Å away), and one O atom has moved 1.9 Å off its site, and two O have formed a bond of 1.45 Å. At a charge of −3 the defect has the trapped hole. 68% of its orbital is on one O, with 8% on another O, 4.4 Å away. The first O's 2 bonds to Ca, of 2.10 to 2.23 Å, lengthen by between 0.02 and 0.09 Å, and its 3 bonds to Sr, of 2.35 to 2.66 Å, lengthen by between 0.07 and 0.13 Å.", "Formation energy, not settled: 4.93 eV with the Fermi level in mid-gap (2.54 eV at the valence-band top and −3.75 eV at the conduction-band bottom), under the conditions of growth that favour the defect most, with chemical potentials, counted from the elements at 0 K, of −5.34 eV for Ca and −8.94 eV for W, in equilibrium with O₂ gas at 1000 K and 1 bar, solid CaO from the Materials Project and solid SrO from the Materials Project. Under the conditions that favour it least, it costs 6.79 eV more. Where the energy is below zero, the defect would form until it had moved the Fermi level.", "At a charge of −1 the defect can capture an electron from the conduction-band bottom, which frees 2.54 eV. Its luminescence isn't settled, since its levels aren't, so these numbers are only for information. The atoms then move, by 2.2 amu^½ Å in mass-weighted distance, and give 0.66 eV to phonons, so the emission peaks at 1.89 eV. Of that relaxation, 0.33 eV is the correction for the cell's size, mostly for the ions' polarisation beyond it. The motion and its forces are only those within the cell. By the forces that set off that motion, the phonons' mean energy is 51 meV, and so the Huang–Rhys factor is 13. That makes the band 0.43 eV wide at half its height in the cold, and 0.50 eV at 300 K. The two states' parabolas cross 1.4 eV up, which is the classical barrier to capture without light. Any error in HSE06's gap passes into these energies.", "At a charge of +4 and −1 at least one starting structure didn't settle, or rearranged the whole cell, and is left out.", "These further numbers aren't settled. Another state at a charge of +4 isn't counted, since the whole cell rearranged. If it is counted, then by r²SCAN's own states, at +4, +3, +2, +1, 0, −1, −2, −3 and −4, without the trapped one, (+4/+1) lies 1.13 eV above the valence-band top."], "on_the_method": {"known_error": "This sort of defect wasn't checked systematically, but donors' levels deeper than 0.1 eV were 0.4 eV from measured ones on average, and anion vacancies' 0.6 eV; formation energies were 0.5 eV off for Schottky and Frenkel pairs, nearly all in halides, and a like calculation of neutral oxygen vacancies was 0.8 eV off."}}, "run_times": {"this_property": ["Our DFT code, r²SCAN single point (20 atoms, 36 k-points): 10 s on 4 vCPUs (Intel Xeon).", "Our DFT code, HSE06 single point with band energies (20 atoms, 24 k-points, bands at 5 k-points): 2.0 min on 16 vCPUs (AMD EPYC).", "Our DFT code, r²SCAN single point with band energies (20 atoms, 64 k-points, bands at 4 k-points): 17 s on 4 vCPUs (AMD EPYC).", "Our DFT code, r²SCAN DFPT Γ-point phonons, permittivity and Born charges with their ground state (20 atoms, 36 k-points, further k-points of its own for the field's response): 57 s on 16 vCPUs (AMD EPYC).", "pydefect, finite-size charge corrections, 55 runs: 2 to 4 s each on 4 vCPUs, summing to 2.1 min.", "Its runs, timed or not, include those on the perfect crystal, and any on an element, but not those behind its hull of competing phases."]}}